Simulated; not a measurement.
{"formula": "RbTbSe2", "space_group": "R-3m", "property": "phonon spectrum", "method": {"name": "harmonic phonons by finite displacements in r²SCAN+rVV10", "program": "Our DFT code for the forces and phonopy 4.13 for the interpolation, with our own scripts for the force constants and sums", "known_error": "In our tests of r²SCAN on insulators without moments, the highest optical frequency at Γ, without any longitudinal shift, was typically 1.3% from the measured one (91 crystals) and the entropy at 298 K 1.2% (62), with nine in ten within about 6 and 4%, but one soft polar mode was 30% too low."}, "notes": ["The force constants are from frozen waves at 8 distinct wavevectors, on a superlattice that is at least 16 Å across.", "The LO–TO splitting is from Born charges and ε∞ found by perturbation theory in our DFT code with r²SCAN.", "The optical frequencies at Γ are without the shift of the longitudinal modes.", "The sums over the modes are given whether or not the crystal survives to each temperature, and leave out anharmonicity and thermal expansion.", "The sums also lack the part of the 4f electrons that are held in the core.", "An instability between the calculated wavevectors could be missed, as could a weak one to a uniform strain.", "The Debye temperature is that of a Debye spectrum with the same mean frequency, and can lie far from the usual one, which rests on the sound waves.", "The dispersion's lines are in the reciprocal axes of the conventional cell, and run from Γ up to the wave that doubles the primitive cell. A point with * is interpolated, which is least sure for the lowest branches, and can make a real mode imaginary. At ζ = 0 the longitudinal modes have their shift for that direction.", "Wavevectors q are in the reciprocal axes of the conventional cell.", "Our tests of these vibrations against measurement had no crystal with a partly filled 4f shell in the core.", "The remaining notes are on the crystal's structure and ground state.", "Tb is calculated as trivalent, with its 4f electrons held in the core, so their moment and levels are left out. Its PAW file is pslibrary's, regenerated with an added f projector that was set by agreement with VASP.", "The gap in r²SCAN+rVV10 is usually too narrow, but the 4f levels that are left out, above all Pr's and Tb's, can really lie inside a wide gap, and make the real one narrower still."], "values": {"has_imaginary_modes": false, "highest_frequency_cm-1": 203, "optical_frequencies_at_gamma_cm-1": [72, 72, 113, 125, 125, 131, 131, 167, 176], "highest_longitudinal_frequency_at_gamma_cm-1": 203, "frequencies_at_zone_boundary_cm-1": {"q = (0, 0, 3/2)": [35, 35, 59, 62, 62, 101, 124, 124, 133, 133, 178, 200], "q = (0, 1/2, 1)": [58, 59, 78, 85, 88, 123, 128, 133, 135, 148, 165, 166], "q = (1/2, 0, 1/2)": [66, 71, 72, 86, 89, 111, 131, 131, 139, 147, 166, 167]}, "dispersion_cm-1": {"(ζ, 0, 0)": {"ζ = 0": [0, 0, 0, 72, 72, 113, 125, 131, 131, 167, 176, 198], "ζ = 3/8*": [62, 66, 69, 83, 90, 107, 130, 132, 140, 148, 159, 179], "ζ = 3/4": [40, 43, 68, 74, 92, 108, 128, 132, 140, 157, 163, 177], "ζ = 9/8*": [35, 42, 55, 63, 73, 103, 125, 133, 134, 150, 173, 192], "ζ = 3/2": [58, 59, 78, 85, 88, 123, 128, 133, 135, 148, 165, 166]}, "(ζ, ζ, 0)": {"ζ = 0": [0, 0, 0, 72, 72, 113, 125, 131, 131, 167, 176, 198], "ζ = 1/6*": [45, 63, 75, 77, 89, 99, 129, 133, 143, 155, 160, 181], "ζ = 1/4": [60, 75, 77, 82, 97, 113, 130, 135, 140, 154, 156, 167], "ζ = 1/3*": [71, 76, 76, 85, 108, 109, 133, 133, 138, 156, 156, 162], "ζ = 1/2": [58, 59, 78, 85, 88, 123, 128, 133, 135, 148, 165, 166]}, "(0, 0, ζ)": {"ζ = 0": [0, 0, 0, 72, 72, 125, 125, 130, 131, 131, 167, 203], "ζ = 3/8*": [12, 12, 19, 71, 71, 125, 125, 126, 131, 131, 169, 202], "ζ = 3/4*": [22, 22, 37, 68, 68, 117, 125, 125, 132, 132, 173, 201], "ζ = 9/8*": [31, 31, 52, 64, 64, 106, 124, 124, 133, 133, 177, 200], "ζ = 3/2": [35, 35, 59, 62, 62, 101, 124, 124, 133, 133, 178, 200]}}, "density_of_states": {"bin_width_cm-1": 20, "percent_of_modes": [0, 2, 8, 20, 12, 8, 21, 17, 10, 2, 0]}, "mean_frequency_cm-1": 113, "mean_frequency_by_element_cm-1": {"Rb": 83, "Tb": 103, "Se": 133}, "debye_temperature_of_the_mean_frequency_K": 216, "widest_gap_cm-1": 0, "zero_point_energy_meV_per_atom": 21.0, "vibrational_free_energy_meV_per_atom": {"50 K": 20, "100 K": 14, "200 K": -13, "298 K": -52, "600 K": -214, "1000 K": -490}, "vibrational_entropy_J_per_K_mol_atoms": {"50 K": 6.4, "100 K": 17.6, "200 K": 32.9, "298 K": 42.4, "600 K": 59.6, "1000 K": 72.3}, "isochoric_heat_capacity_J_per_K_mol_atoms": {"50 K": 11.7, "100 K": 19.8, "200 K": 23.5, "298 K": 24.3, "600 K": 24.8, "1000 K": 24.9}, "isochoric_specific_heat_at_298_K_J_per_g_K": 0.241, "mean_on_site_force_constant_N_per_m": {"Rb": 37, "Tb": 117, "Se": 88}, "rms_displacement_along_one_axis_at_298_K_Å": {"Rb": 0.127, "Tb": 0.092, "Se": 0.096}, "rms_displacement_along_one_axis_at_0_K_Å": {"Rb": 0.051, "Tb": 0.036, "Se": 0.043}, "rms_displacement_by_axis_at_298_K_Å": {"Rb": {"c": 0.113, "perpendicular to c": 0.133}, "Tb": {"c": 0.1, "perpendicular to c": 0.089}, "Se": {"c": 0.096, "perpendicular to c": 0.095}}}, "structure": {"cell": {"a": 4.207, "c": 23.691}, "sites": [["Rb", "3a", 0, 0, 0], ["Tb", "3b", 0, 0, 0.5], ["Se", "6c", 0, 0, 0.2327]], "relaxed_in": "r²SCAN+rVV10", "starting_structure": "a measured one from the Crystallography Open Database"}, "ground_state": {"method": "r²SCAN+rVV10", "program": "our DFT code", "energy_above_hull_meV_per_atom": 0, "magnetic_order_without_4f_moments": "none"}, "repeats": [{"of": "harmonic phonons", "report": ["VASP repeated the harmonic phonons with r²SCAN+rVV10, on our DFT code's structure, at all its wavevectors. The Born charges and ε∞ are our DFT code's.", "Stability of the harmonic phonons in r²SCAN+rVV10: no mode is imaginary at the wavevectors that were calculated, and the interpolation finds none between them, though it can miss a weak instability to a uniform strain.", "At Γ the optical modes are at 72 (×2), 114, 125 (×2), 130 (×2), 167 and 176 cm⁻¹. That is without the field of a longitudinal wave, with which the highest is 202 cm⁻¹. No mode elsewhere is higher.", "On the zone's boundary, where a wave doubles the cell, the lowest mode at each point is 35 cm⁻¹ at q = (0, 0, 3/2), 58 cm⁻¹ at q = (0, 1/2, 1) and 66 cm⁻¹ at q = (1/2, 0, 1/2). The softest has 59% of its kinetic energy on Tb and 41% on Se, and moves the atoms mostly perpendicular to c. Tb moves furthest. Here q is in the reciprocal axes of the conventional cell.", "The spectrum has no gap wider than 6 cm⁻¹.", "The mean frequency is 113 cm⁻¹. By element it is 83 for Rb, 103 for Tb and 133 for Se. At 298 K the root-mean-square displacement along one axis, averaged over all directions, is 0.127 Å for Rb, 0.093 Å for Tb and 0.096 Å for Se.", "The zero-point energy is 21.0 meV per atom, and the vibrational free energy, with it, is −52 meV per atom at 298 K, −214 at 600 K and −490 at 1000 K. At 298 K the entropy is 42.4 and the heat capacity at constant volume 24.3 J/(K·mol of atoms), which is 97% of 3R. These leave out anharmonicity and thermal expansion.", "For this check both codes moved the atoms by about 0.025 Å, and not the first run's 0.003, so our test by energy that the electrons kept their state is looser. VASP's energy at rest isn't tested, since the codes' energies can't be compared.", "The f projector that our DFT code uses for Tb was set by agreement with VASP, so the two codes aren't wholly independent here.", "VASP repeated the forces on our DFT code's structure."], "run_times": {"this_calculation": ["Our DFT code, r²SCAN+rVV10 single point, 6 runs (4 atoms, 256 k-points): 26 to 31 s each on 4 vCPUs (AMD EPYC), summing to 2.8 min.", "Our DFT code, r²SCAN+rVV10 single point, 27 runs: from 13 s (8 atoms, 128 k-points) to 33 s (16 atoms, 64 k-points) on 16 vCPUs (AMD EPYC), summing to 9.6 min.", "phonopy, phonon spectrum and thermal properties from given force constants (4 atoms): 3 s on 4 vCPUs (AMD EPYC)."]}}], "notes_on_the_results": {"notes": ["The zone's boundary is listed only where a wave doubles the cell. The softest mode there has 59% of its kinetic energy on Tb and 41% on Se, and moves the atoms mostly perpendicular to c. Tb moves furthest.", "The spectrum has no gap wider than 6 cm⁻¹."]}, "run_times": {"this_property": ["Our DFT code, r²SCAN+rVV10 single point, 7 runs (4 atoms, 256 k-points): 11 to 28 s each on 4 vCPUs (AMD EPYC), summing to 2.9 min.", "Our DFT code, r²SCAN+rVV10 single point, 27 runs: from 13 s (8 atoms, 128 k-points) to 32 s (16 atoms, 64 k-points) on 16 vCPUs (AMD EPYC), summing to 9.8 min.", "Our DFT code, r²SCAN DFPT permittivity and Born charges with their ground state (4 atoms, 196 k-points, 256-point k-mesh for the field's response in a reduced basis, 672-point k-mesh for the sum of the electric susceptibility): 2.4 min on 4 vCPUs (AMD EPYC).", "phonopy, phonon spectrum and thermal properties from given force constants (4 atoms): 2 s on 4 vCPUs (AMD EPYC).", "phonopy, phonon density of states from given force constants (4 atoms): 2 s on 4 vCPUs (AMD EPYC).", "phonopy, phonon dispersion from given force constants (4 atoms): 1 s on 4 vCPUs (AMD EPYC).", "Together these used 3.0 vCPU-hours."]}}